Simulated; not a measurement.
{"formula": "La2RhGa3", "space_group": "Cm", "property": "orbital make-up of the electronic states", "method": {"name": "r²SCAN, with Löwdin's projections of the states", "program": "our DFT code", "known_error": "In our tests on 61 crystals, our DFT code and VASP agreed within 0.05 eV on a centre and 1 point on a share nine times in ten, but another choice of orbitals often changes a share by 10 to 60% of itself, and typically moves a centre by 0.1 eV, or by 0.3 for an early metal's d and 0.7 for a metal's p."}, "notes": ["Our DFT code projects the states on free atoms' orbitals, made orthogonal by Löwdin's method, and our own script averages over energy, so counts and shares are approximate.", "A shell's centre is the mean energy of the middle 80% of its filled states, over all its element's atoms, and its marks are the means around their 10% and 90% points. Its count includes its share of the bonds, so a formally empty shell has one too.", "Energies are from the Fermi level, and states are counted down to −12 eV, or −17 for La 5d, Ga 4s and Ga 4p. A shell may have gaps between its marks, so its centre is a mean and needn't be a level. Weight in a distant band can pull a mark far out, and the centre too.", "Densities of states are of both spins, and are converged to about 5%, except beside narrow peaks and in dips. Those at the Fermi level are averaged over about 0.1 eV, so beside a steep edge they take in its tail.", "The rest of the states lies in shells that aren't named, such as most elements' outer s, or in no orbital, as between the atoms. Most metals' empty p shells aren't projected on, so their neighbours' counts and shares take in part of that weight.", "The d shell of La is wide enough to take in part of the neighbours' states, so its weight in the filled states and at the Fermi level can be too high.", "The f shell of La is empty in the free atom, so its count is mixed in from other states, and its weight in the filled states and at the Fermi level depends much on the projection."], "values": {"filled_shells": {"La 5d": {"electrons_per_atom": 2.1, "centre_eV": -2.23, "lower_mark_eV": -6.2, "upper_mark_eV": -0.3}, "La 4f": {"electrons_per_atom": 0.2, "centre_eV": -1.46, "lower_mark_eV": -4.1, "upper_mark_eV": -0.2}, "Rh 4d": {"electrons_per_atom": 8.3, "centre_eV": -2.4, "lower_mark_eV": -3.6, "upper_mark_eV": -1.2}, "Ga 4s": {"electrons_per_atom": 1.1, "centre_eV": -6.32, "lower_mark_eV": -8.7, "upper_mark_eV": -2.6}, "Ga 4p": {"electrons_per_atom": 2.0, "centre_eV": -2.48, "lower_mark_eV": -6.5, "upper_mark_eV": -0.5}}, "states_at_the_fermi_level_per_eV_per_atom": 0.63, "mean_states_per_eV_per_atom_in_ranges_from_the_fermi_level": {"−1.5 to 0 eV": 0.64, "−0.3 to 0 eV": 0.57, "0 to 0.3 eV": 0.58, "0 to 1.5 eV": 0.67}, "shares_at_the_fermi_level_percent": {"La 5d": 42, "Ga 4p": 30, "Rh 4d": 11, "La 4f": 5, "Ga 4s": 4, "the rest": 8}, "states_at_the_fermi_level_per_eV_per_atom_of_its_element": {"La 5d": 0.79, "La 4f": 0.098, "Rh 4d": 0.41, "Ga 4s": 0.057, "Ga 4p": 0.38}}, "structure": {"cell": {"a": 11.373, "b": 4.215, "c": 7.331, "beta": 129.91}, "sites": [["La", "2a", 0, 0, 0], ["La", "2a", 0.1148, 0, 0.5959], ["Rh", "2a", 0.4074, 0, 0.6166], ["Ga", "2a", 0.3615, 0, 0.2099], ["Ga", "2a", 0.7016, 0, -0.0119], ["Ga", "2a", 0.7585, 0, 0.4078]], "relaxed_in": "r²SCAN", "starting_structure": "a calculated one from the Alexandria database"}, "ground_state": {"method": "r²SCAN", "program": "our DFT code", "energy_above_hull_meV_per_atom": 83, "magnetic_order": "none"}, "notes_on_the_results": {"notes": ["Within 1.5 eV of the Fermi level the density of states, per eV and atom and averaged over about 0.1 eV, is highest (1.04) at +0.60 eV. It stays above half of that from −0.18 to +0.83 eV. Within 1.5 eV of the Fermi level it is lowest (0.36) at +0.95 eV."]}, "run_times": {"this_property": ["Our DFT code, r²SCAN single point with density of states (6 atoms, 9×9×9 k-mesh, 17×17×17 k-mesh for the density of states): 88 s on 16 vCPUs (AMD EPYC)."]}}